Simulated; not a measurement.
{"formula": "KCl", "space_group": "Fm-3m", "property": "the elastic constants, and the bulk, shear and Young's moduli", "method": {"name": "small strains, starting from the crystal as relaxed in LDA", "program": "our DFT code", "run_in": "LDA", "as_run": ["Our DFT code strained the relaxed crystal, in LDA."], "in_general": "The cell is strained slightly along each independent direction, its atoms are relaxed, and the elastic constants are read from the stresses, in the ground state's own method and magnetic order. The moduli are Hill's means for a dense polycrystal at 0 K. They say how a perfect crystal gives at first, and nothing of when it yields or breaks. Our DFT code, VASP or ABINIT gives the forces and stresses, and our own scripts fit the constants to them. Outside our DFT code they also relax the atoms, and they correct VASP's stress for its cutoff."}, "notes": ["Our DFT code strained the relaxed crystal, in LDA."], "caution": "Some of these results are doubtful; see the notes after them.", "structure": {"cell": {"a": 6.076}, "sites": [["K", "4a", 0, 0, 0], ["Cl", "4b", 0.5, 0.5, 0.5]], "relaxed_in": "LDA", "starting_structure": "a measured one from the Crystallography Open Database"}, "values": {"bulk_modulus_in_GPa": 24, "shear_modulus_in_GPa": 12, "Young's_modulus_in_GPa": 30}, "notes_on_the_results": {"notes": ["Elastic constants in GPa (atoms relaxed under strains of about 1%): C₁₁ = 59.4, C₁₂ = 6.8, C₄₄ = 6.4.", "A polycrystal, by Hill's mean: bulk modulus 24.3 GPa, shear modulus 11.8 GPa, Young's modulus 30.5 GPa, Poisson's ratio 0.29. The crystal is so anisotropic that the mean is only a rough guide, since Reuss's and Voigt's bounds put the shear modulus between 9.2 and 14.4 GPa."]}, "run_times": {"this_calculation": ["Our DFT code, LDA relaxation in a fixed cell for the elastic constants, 2 runs (2 atoms, 7×7×7 k-mesh, 1 step): 1 to 3 s each on 4 vCPUs (Intel Xeon)."]}}